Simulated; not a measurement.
{"title": "On HfF₄(100), one Hf atom takes 2 CO", "sort": "ligand addition", "process": "A model of a step in thermal atomic layer etching. Materials and reagents are varied systematically, so this pair needn't be a known or workable etch.", "surface": "HfF₄(100). The reacting atom is one of the top Hf atoms, chosen for its low coordination. It starts with 6 F as neighbours, of which 1 F is terminal.", "notation": "Each energy is that of its equation's right side less the left, so it's negative where energy is released. What isn't in square brackets is a gas.", "series": [{"series": "On fluorides and fluorinated surfaces, a metal atom takes 2 CO", "what_changes": "the surface", "here": "HfF₄(100)"}, {"series": "On surfaces of HfF₄, a metal atom takes 2 CO", "what_changes": "the face or the site", "here": "HfF₄(100)"}, {"series": "On HfF₄(100), one Hf atom takes 2 of a neutral base", "what_changes": "the ligand", "here": "CO"}, {"series": "On HfF₄(100), one Hf atom takes one CO after another", "what_changes": "their number", "here": 2}], "method": {"slab": "The slab was cut from the crystal, at r²SCAN+rVV10's lattice, as a stoichiometric and nonpolar one whose ending the learned potential PET-MAD chose. Both its sides were relaxed in r²SCAN+rVV10 before its lowest atoms were held. For this record DFT relaxed all but the 54 held atoms of the slab's 160 (Hf₃₂F₁₂₈), in a periodic cell of 12.51 by 12.51 Å at 104° (1.52 nm²) that is 32.5 Å high.", "dft": "Plane-wave PAW DFT in our DFT code, with a cutoff of 570 eV (around which the plane waves fade out), the Γ point alone, Gaussian smearing of 0.02 eV and a dipole correction. Each gas is one molecule in a box, at the same cutoff. Structures were converged on r²SCAN+rVV10's own forces, to 0.03 eV/Å unless a doubt says otherwise, by our optimiser, in which a learned potential only chooses the next point. Each energy is then a single point with a search for lower electronic states, magnetic ones included. The values in HSE06-D3(BJ), rev-vdW-DF2, RPBE and ωB97M-V are such single points on r²SCAN+rVV10's structures, and not those methods' own minima or saddles. RPBE has no dispersion term, so can put a state that dispersion binds, as it does a large adsorbed molecule, far too high.", "search": "Each changed surface was searched with the potential PET-MAD-S 1.6, learned from r²SCAN without spin, with D3(BJ) added, in 144 to 480 relaxations from random starts, short hot dynamics, ligands placed anew and hops of anions. Only forms in which every ligand is whole and bonded to the reacting atom, and no other metal atom has moved by over 1.6 Å, were counted. Those counts include a deeper search, from new starts and with more moves of anions, for the surface with 2 CO on its Hf atom and the surface without its Hf atom and 4 F. The vacancy was also searched without the limit on moves, which gained 0.1 eV at most. Molecules' shapes and spins were searched with the learned potential OrbMol-v2. DFT relaxed the lowest one or few of each, and its own lowest is given. A lower form may exist.", "crystal": "The bulk crystal is HfF₄ in the space group C2/c, relaxed in r²SCAN+rVV10, with a 3×3×4 mesh of k-points."}, "known_errors": ["This sort of step hasn't been checked against measurements on surfaces.", "A search with twice the effort and another seed led DFT to a form of one of the changed surfaces over 0.1 eV lower in 11 of 46 repeated cases (by up to 1.33 eV). Those repeats were made without any deeper search. On halides, slabs with 1.5 to 2.1 times the atoms changed 12 cases' energies by 0.076 eV on average (2.1% of their mean size), and by at most 0.22. VASP, on the same structures and where it found the same total moments, changed 26 cases' energies by 0.035 eV on average (1.3% of their mean size), and by at most 0.18. A finer k-mesh changed 24 cases' energies by 0.007 eV on average (0.2% of their mean size), and by at most 0.08.", "With two or more ligands on the atom, one search alone can miss a far lower form. ", "Molecules and crystals passed our check of the changes between like cases, against measured or tabulated enthalpies, which include the vibrations that these energies lack. r²SCAN+rVV10's mean errors, with their shares of the enthalpies' mean size, were 0.17 eV (5%) for 19 sublimations of halides, 0.10 eV (9%) for 13 gaseous dimers and adducts, 0.31 eV (33%) for 9 gas reactions that each exchange two to four F for Cl (half of it from InF₃ alone) and 0.33 eV (35%) for 4 reactions that form gaseous acetylacetonates. In the first two groups its values mostly lie above the enthalpies. On r²SCAN+rVV10's structures the four shares were 4, 8, 50 and 52% in HSE06-D3(BJ); 11, 10, 39 and 46% in rev-vdW-DF2; 43, 42, 41 and 53% in RPBE; 4, 5, 35 and 24% in ωB97M-V.", "Energies are electronic ones, extrapolated to no smearing, with no zero-point, thermal or entropy terms and no spin–orbit coupling. They hold for this slab and coverage, and the slab's size wasn't varied for this case.", "These are differences between minima. No barrier was calculated, nor any decomposition of the ligands, and each gas is the one written molecule, though some would condense or form larger ones."], "values": [{"quantity": "energy to take up the last ligand", "definition": "[the surface with 1 CO on its Hf atom] + CO → [the surface with 2 CO on its Hf atom]", "eV": {"r²SCAN+rVV10": -0.39, "HSE06-D3(BJ)": -0.24, "rev-vdW-DF2": -0.24, "RPBE": 0.36, "ωB97M-V": -0.32}, "agreement": "The 4 methods with dispersion agree on the sign, and span 0.15 eV, or 38% of r²SCAN+rVV10's value. RPBE, without dispersion, has the opposite sign to r²SCAN+rVV10."}, {"quantity": "energy for the atom to leave with its ligands", "definition": "[the surface with 2 CO on its Hf atom] → [the surface without its Hf atom and 4 F] + HfF₄(CO)₂", "eV": {"r²SCAN+rVV10": 3.94, "HSE06-D3(BJ)": 3.37, "rev-vdW-DF2": 2.84, "RPBE": 0.2, "ωB97M-V": 3.93}, "agreement": "The 4 methods with dispersion agree on the sign, and span 1.10 eV, or 28% of r²SCAN+rVV10's value. RPBE, without dispersion, has the same sign as r²SCAN+rVV10."}, {"quantity": "energy for the atom to leave as its plain halide", "definition": "[the starting surface] → [the surface without its Hf atom and 4 F] + HfF₄", "eV": {"r²SCAN+rVV10": 3.65, "HSE06-D3(BJ)": 3.23, "rev-vdW-DF2": 2.69, "RPBE": 0.81, "ωB97M-V": 3.69}, "agreement": "The 4 methods with dispersion agree on the sign, and span 1.00 eV, or 27% of r²SCAN+rVV10's value. RPBE, without dispersion, has the same sign as r²SCAN+rVV10."}, {"quantity": "energy of the whole removal from this site", "definition": "[the starting surface] + 2 CO → [the surface without its Hf atom and 4 F] + HfF₄(CO)₂", "eV": {"r²SCAN+rVV10": 2.99, "HSE06-D3(BJ)": 2.68, "rev-vdW-DF2": 2.19, "RPBE": 0.65, "ωB97M-V": 3.12}, "agreement": "The 4 methods with dispersion agree on the sign, and span 0.93 eV, or 31% of r²SCAN+rVV10's value. RPBE, without dispersion, has the same sign as r²SCAN+rVV10."}, {"quantity": "energy of the whole removal from the bulk crystal", "definition": "[one Hf atom's share of the bulk crystal] + 2 CO → HfF₄(CO)₂", "eV": {"r²SCAN+rVV10": 2.07, "HSE06-D3(BJ)": 1.83, "rev-vdW-DF2": 1.48, "RPBE": 0.33, "ωB97M-V": 2.21}, "agreement": "The 4 methods with dispersion agree on the sign, and span 0.73 eV, or 35% of r²SCAN+rVV10's value. RPBE, without dispersion, has the same sign as r²SCAN+rVV10."}], "states": {"about": "All of these are r²SCAN+rVV10's, unless a key names another method. An atom's number is its place in the cell, and a bonded neighbour is any atom within about 1.3 times the sum of the covalent radii. A slab's gap and edges are those of the whole thin slab at its k-points, surface states and underside included, so they aren't the material's own. Where a molecule has no bound empty level, its LUMO is a state of its box. The dipole is the whole cell's, and is positive where its positive end is on top. Numbers differ from state to state. Positions are those of the reacting atom, its ligands and their bonded neighbours, or of the atoms around a vacancy, with the vacuum along +z.", "each": [{"state": "the starting surface", "formula": "Hf₃₂F₁₂₈", "bonded_neighbours_Å": {"Hf30": "F148 1.87, F128 2.01, F134 2.02, F117 2.02, F139 2.04, F109 2.11"}, "bonds_that_tie_it_to_the_surface_Å": {"Hf30": [2.01, 2.02, 2.02, 2.04, 2.11]}, "bader_charges_e": {"Hf30": 2.91}, "gap_eV": {"r²SCAN+rVV10": 6.05, "HSE06-D3(BJ)": 7.61}, "band_edges_from_the_vacuum_eV": {"r²SCAN+rVV10": {"highest_filled": -10.83, "lowest_empty": -4.78}, "HSE06-D3(BJ)": {"highest_filled": -11.99, "lowest_empty": -4.38}}, "dipole_e_Å": 0.0, "positions_Å": "Hf30 4.20 6.51 17.83; F109 5.38 6.00 16.17; F117 4.10 4.52 18.15; F128 5.95 7.34 18.35; F134 3.69 8.34 17.14; F139 2.76 6.08 16.46; F148 3.32 6.80 19.46"}, {"state": "the surface with 1 CO on its Hf atom", "formula": "Hf₃₂COF₁₂₈", "bonded_neighbours_Å": {"Hf30": "F148 1.88, F134 2.04, F128 2.04, F139 2.06, F117 2.06, F109 2.08, C161 2.55"}, "bonds_that_tie_it_to_the_surface_Å": {"Hf30": [2.04, 2.04, 2.06, 2.06, 2.08]}, "ligands'_bonds_to_metal_atoms_Å": ["CO: C161–Hf30 2.55"], "rise_from_its_starting_place_Å": 0.01, "bader_charges_e": {"Hf30": 2.9, "C161": 1.18, "sum over the ligands": 0.07}, "gap_eV": {"r²SCAN+rVV10": 6.02, "HSE06-D3(BJ)": 7.58}, "dipole_e_Å": 0.19}, {"state": "the surface with 2 CO on its Hf atom", "formula": "Hf₃₂C₂O₂F₁₂₈", "other_starts_relaxed_by_dft_lie_higher_by_eV": [0.26, 0.37], "bonded_neighbours_Å": {"Hf30": "F148 1.91, F134 2.05, F117 2.05, F128 2.07, F109 2.09, F139 2.14, C163 2.55, C161 2.60"}, "bonds_that_tie_it_to_the_surface_Å": {"Hf30": [2.05, 2.05, 2.07, 2.09, 2.14]}, "ligands'_bonds_to_metal_atoms_Å": ["CO: C161–Hf30 2.60", "CO: C163–Hf30 2.55"], "rise_from_its_starting_place_Å": 0.07, "bader_charges_e": {"Hf30": 2.89, "C161": 1.19, "C163": 1.19, "sum over the ligands": 0.11}, "gap_eV": {"r²SCAN+rVV10": 5.98, "HSE06-D3(BJ)": 7.45}, "band_edges_from_the_vacuum_eV": {"r²SCAN+rVV10": {"highest_filled": -10.53, "lowest_empty": -4.55}, "HSE06-D3(BJ)": {"highest_filled": -11.6, "lowest_empty": -4.15}}, "dipole_e_Å": 0.19, "positions_Å": "Hf30 4.26 6.51 17.91; F109 5.40 6.00 16.24; F117 3.89 4.51 18.19; F128 5.80 7.90 17.97; F134 3.45 8.28 17.29; F139 2.87 6.05 16.35; F148 4.29 6.79 19.79; C161 6.40 5.40 18.89; O162 7.30 5.00 19.43; C163 1.94 6.48 18.95; O164 1.05 6.52 19.62"}, {"state": "CO", "formula": "CO", "bader_charges_e": {"C1": 1.21}}, {"state": "the surface without its Hf atom and 4 F", "formula": "Hf₃₁F₁₂₄", "other_starts_relaxed_by_dft_lie_higher_by_eV": [0.05, 0.13, 0.31], "bonded_neighbours_Å": {"F136": "Hf30 1.91", "F115": "Hf24 1.88", "Hf21": "F126 1.88, F138 1.89, F108 2.01, F109 2.11, F125 2.13, F112 2.14", "Hf24": "F115 1.88, F140 1.89, F141 2.03, F116 2.07, F121 2.11, F130 2.13", "Hf29": "F143 1.86, F129 2.03, F123 2.05, F128 2.06, F127 2.06, F137 2.08", "Hf22": "F52 2.02, F50 2.03, F112 2.04, F53 2.04, F45 2.08, F118 2.08, F111 2.09", "F126": "Hf21 1.88", "Hf25": "F139 1.88, F131 1.91, F122 2.13, F141 2.14, F117 2.15, F114 2.16, F108 2.20"}, "gap_eV": {"r²SCAN+rVV10": 5.8, "HSE06-D3(BJ)": 7.39}, "dipole_e_Å": -0.1, "positions_Å": "Hf21 -1.84 -3.47 17.81; Hf22 -2.16 -6.42 15.01; Hf24 2.93 2.53 17.92; Hf25 -0.41 0.39 17.89; Hf29 2.57 10.26 16.90; F115 2.97 4.06 19.01; F126 -1.27 -4.56 19.22; F136 2.88 6.15 16.21"}, {"state": "HfF₄(CO)₂", "formula": "HfC₂O₂F₄", "bonded_neighbours_Å": {"Hf1": "F2 1.90, F4 1.90, F5 1.92, F3 1.92, C6 2.67, C8 2.67"}, "bader_charges_e": {"Hf1": 2.78, "F2": -0.7, "F3": -0.72, "F4": -0.7, "F5": -0.72, "C6": 1.2, "C8": 1.2}, "homo_lumo_gap_eV": {"r²SCAN+rVV10": 6.53, "HSE06-D3(BJ)": 8.08}, "positions_Å": "Hf1 7.57 9.57 7.55; F2 6.60 8.20 6.67; F3 6.70 9.89 9.23; F4 7.13 11.03 6.41; F5 9.43 9.20 7.29; C6 8.85 11.66 8.61; O7 9.36 12.57 9.01; C8 8.05 7.39 9.00; O9 8.21 6.44 9.57"}, {"state": "HfF₄", "formula": "HfF₄", "bonded_neighbours_Å": {"Hf1": "F5 1.89, F2 1.89, F4 1.89, F3 1.89"}, "bader_charges_e": {"Hf1": 2.78, "F5": -0.69}}]}, "run_times": ["r²SCAN+rVV10 relaxation in our DFT code, with the learned potential PET-MAD choosing the steps, 13 runs (155 to 164 atoms): 59 to 177 s each on 16 vCPUs (AMD EPYC, Intel Xeon).", "r²SCAN+rVV10 single point in our DFT code, with a search for lower electronic states, 13 runs (155 to 164 atoms): 144 to 762 s each on 16 vCPUs (AMD EPYC, AMD EPYC 9755, Intel Xeon).", "search for low forms with the learned potential PET-MAD and D3(BJ), 5 runs (155 to 164 atoms): 2,067 to 5,680 s each on 16 vCPUs (AMD EPYC, Intel Xeon).", "search for low forms with the learned potential PET-MAD and D3(BJ), 3 runs (155 to 160 atoms): 2,916 to 3,122 s each on 32 vCPUs (AMD EPYC).", "rev-vdW-DF2 single point in our DFT code, with a search for lower electronic states, 5 runs (155 to 164 atoms): 68 to 172 s each on 16 vCPUs (AMD EPYC, Intel Xeon).", "RPBE single point in our DFT code, with a search for lower electronic states, 5 runs (155 to 164 atoms): 55 to 162 s each on 16 vCPUs (AMD EPYC, Intel Xeon).", "HSE06-D3(BJ) single point in our DFT code, with a search for lower electronic states, 2 runs (155 to 160 atoms): 26 to 29 s each on one H200.", "ωB97M-V single point in our DFT code, with a search for lower electronic states, 2 runs (155 to 160 atoms): 72 to 75 s each on one H200.", "HSE06-D3(BJ) single point in our DFT code, with a search for lower electronic states, 2 runs (162 to 164 atoms): 1,175 to 2,482 s each on 16 vCPUs (Intel Xeon).", "a run of our DFT code that needed more memory, 2 runs (162 to 164 atoms): 1,518 to 1,585 s each on 16 vCPUs (Intel Xeon).", "ωB97M-V single point in our DFT code, with a search for lower electronic states, 2 runs (162 to 164 atoms): 4,019 to 4,237 s each on 32 vCPUs (AMD EPYC 9755).", "search for a molecule's low forms with the learned potential OrbMol-v2, 3 runs (3 to 9 atoms): 7 to 19 s each on 8 vCPUs (AMD EPYC, Intel Xeon).", "r²SCAN+rVV10 relaxation of a molecule in our DFT code, with the learned potential OrbMol-v2 choosing the steps, 3 runs (2 to 9 atoms): 11 to 53 s each on 16 vCPUs (AMD EPYC).", "r²SCAN+rVV10 single point of a molecule in our DFT code, with a search for lower electronic states, 3 runs (2 to 9 atoms): 36 to 91 s each on 8 vCPUs (AMD EPYC).", "rev-vdW-DF2 single point of a molecule in our DFT code, with a search for lower electronic states, 3 runs (2 to 9 atoms): 18 to 54 s each on 8 vCPUs (AMD EPYC).", "RPBE single point of a molecule in our DFT code, with a search for lower electronic states, 3 runs (2 to 9 atoms): 11 to 35 s each on 8 vCPUs (AMD EPYC).", "HSE06-D3(BJ) single point of a molecule in our DFT code, with a search for lower electronic states (2 atoms): 18 s on 8 vCPUs (AMD EPYC).", "ωB97M-V single point of a molecule in our DFT code, with a search for lower electronic states (2 atoms): 92 s on 8 vCPUs (AMD EPYC).", "HSE06-D3(BJ) single point in our DFT code, with a search for lower electronic states (155 atoms): 26 s on one H100.", "ωB97M-V single point in our DFT code, with a search for lower electronic states (155 atoms): 77 s on one H100.", "HSE06-D3(BJ) single point of a molecule in our DFT code, with a search for lower electronic states, 2 runs (5 to 9 atoms): 11 to 17 s each on one H200.", "ωB97M-V single point of a molecule in our DFT code, with a search for lower electronic states (9 atoms): 26 s on one H200.", "ωB97M-V single point of a molecule in our DFT code, with a search for lower electronic states (5 atoms): 17 s on one H100.", "r²SCAN+rVV10 single point of the bulk crystal in our DFT code, with a search for lower electronic states (30 atoms): 32 s on 16 vCPUs (AMD EPYC).", "rev-vdW-DF2 single point of the bulk crystal in our DFT code, with a search for lower electronic states (30 atoms): 13 s on 16 vCPUs (AMD EPYC).", "RPBE single point of the bulk crystal in our DFT code, with a search for lower electronic states (30 atoms): 12 s on 16 vCPUs (AMD EPYC).", "HSE06-D3(BJ) single point of the bulk crystal in our DFT code, with a search for lower electronic states (30 atoms): 26 s on one H200.", "ωB97M-V single point of the bulk crystal in our DFT code, with a search for lower electronic states (30 atoms): 43 s on one H200."]}